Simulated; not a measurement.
{"formula": "Sb2O2S", "space_group": "P2_1/m", "property": "refractive index and optical absorption", "method": {"name": "r²SCAN+rVV10 by independent particles, moved to HSE06's gap, without excitons, local fields, phonons or spin–orbit coupling", "program": "dft", "known_error": "In our tests on 54 crystals with direct gaps over 1.2 eV, it missed the refractive index measured below the gap by 3% on average, while Abbe numbers were about a quarter too high, and absorption near the edge was often only half the measured."}, "notes": ["Local fields would lower the index and the absorption most for light polarised perpendicular to its chains. If p, d or f levels of Sb form a band edge, spin–orbit coupling mixes them, which can brighten a weak or forbidden transition, though not one that parity forbids, and can shrink the spread between polarisations.", "The onsets share the error of HSE06's gap. In our tests on 150 semiconductors to which it gave 1 to 4 eV, HSE06 missed the measured gap by 0.3 eV on average, and was up to about 1 eV too narrow in ionic ones.", "Coordinates of k are in the reciprocal axes of the conventional cell.", "The remaining notes are on the crystal's structure and ground state.", "The gap in r²SCAN+rVV10 is typically 20 to 30% too narrow, by our tests."], "structure": {"cell": {"a": 5.686, "b": 3.469, "c": 10.946, "beta": 101.26}, "sites": [["Sb", "2e", 0.0136, 0.25, 0.3105], ["Sb", "2e", 0.7531, 0.25, 0.9357], ["O", "2e", 0.1034, 0.25, 0.9349], ["O", "2e", 0.2408, 0.25, 0.1894], ["S", "2e", 0.7515, 0.25, 0.565]], "relaxed_in": "r²SCAN+rVV10", "starting_structure": "a calculated one from the Alexandria database"}, "values": {"refractive_index_at_long_wavelengths": 2.38, "electronic_permittivity": 5.65, "refractive_index_at_589_nm": 2.53, "refractive_index_at_589_nm_by_polarisation": {"at 3° from a": 2.26, "nearly perpendicular to the ab plane": 2.56, "along b": 2.74}, "birefringence_at_long_wavelengths": 0.406, "birefringence_at_589_nm": 0.483, "abbe_number": 12, "onset_of_direct_absorption_at_1_per_μm_eV": 3.06, "onset_above_band_gap_eV": 0.09, "onset_of_direct_absorption_at_10_per_μm_eV": 3.78, "direct_absorption_at_589_nm_per_μm": 0, "efficiency_of_an_ideal_solar_cell_0.5_μm_thick_by_direct_absorption_percent": 3.7}, "ground_state": {"method": "r²SCAN+rVV10", "program": "dft", "energy_above_hull_meV_per_atom": 117, "magnetic_order": "none"}, "notes_on_the_results": {"notes": ["Every transition is moved up by 0.55 eV, which makes the least direct gap 3.03 eV, as in HSE06. The band gap in HSE06 is 2.97 eV, and without phonons nothing is absorbed between the two.", "The transition across r²SCAN+rVV10's least direct gap, at a point near k = (0.29, 0, −0.04), is weak: its Kane energy 2|p|²/m is 0.75 eV, as a mean over polarisations. The first transition at that point whose mean Kane energy is 1 eV or more lies 1.46 eV higher.", "Some polarisation reaches 1 per μm at 3.03 eV, and at 3.23 eV all of them do, a spread of 0.20 eV. The first polarisation lies nearly perpendicular to the ab plane and the last along b, 90° apart.", "Up to 10 eV, the mean ε₂, smoothed by 0.1 eV, has peaks of 7.7 at 4.8 eV and 8.6 at 6.0 eV.", "Sunlight (AM1.5G) offers 2.0 mA/cm² above the band gap of 2.97 eV, of which a film 500 nm thick on a mirror, with no reflection at its front, absorbs 1.5 by direct transitions. With only the radiative loss of a perfect absorber with that gap, a film's efficiency would be 3.7%.", "The remaining notes are on the crystal's structure and ground state.", "Another structure of this formula, one built by analogy with a form of Bi₂O₂S, in space group Pnnm, whose strongest bonds, judged by their lengths, form a three-dimensional network, lies 28 meV per atom below the crystal."]}, "run_times": {"this_property": ["HSE06 single point with band energies (10 atoms, 48 k-points, bands at 9 k-points): 18 s on 16 vCPUs (AMD EPYC).", "r²SCAN+rVV10 single point with independent-particle optics (10 atoms, 80 k-points, 89 bands, k·p interpolation between the k-points): 46 s on 4 vCPUs (AMD EPYC).", "r²SCAN+rVV10 single point with independent-particle optics (10 atoms, 80 k-points, 1 k-point for the optics, 17 empty bands): 25 s on 4 vCPUs (AMD EPYC).", "Together these used 9.5 vCPU-minutes."]}}